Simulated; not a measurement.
{"formula": "BaAl(BO3)F2", "space_group": "P-62c", "property": "Raman spectrum", "method": {"name": "harmonic modes at Γ, from force constants, Born charges and Raman tensors by perturbation theory in r²SCAN, with Placzek's formula for a powder's areas at 532 nm and 300 K, off resonance", "program": "The DFT code, with our own scripts for the modes, their symmetries and their areas", "known_error": "In our tests on 40 insulators, half of 110 measured Raman lines were met within 1.4%, and nine in ten within 7%; the line of largest area was the one that is measured strongest in 8 of 10 crystals (whose spectra we took from memory), and no efficiency was set against a measured one."}, "notes": ["Strongest means of largest area. Widths aren't calculated, and a narrow line may stand taller.", "Only a few kinds of bond are examined in naming a mode's motion, so it may also stretch others.", "Stability away from Γ wasn't calculated.", "The remaining notes are on the crystal's structure and ground state.", "The gap in r²SCAN is typically 20 to 30% too narrow, by our tests."], "caution": "Some of these results are doubtful; see the notes after them.", "structure": {"cell": {"a": 4.887, "c": 9.372}, "sites": [["Ba", "2a", 0, 0, 0], ["Al", "2c", "1/3", "2/3", 0.25], ["B", "2d", "2/3", "1/3", 0.25], ["O", "6h", 0.3829, 0.0555, 0.25], ["F", "4f", "1/3", "2/3", 0.0538]], "relaxed_in": "r²SCAN", "starting_structure": "a calculated one from the Materials Project"}, "values": {"lines_allowed_by_symmetry": 18, "strongest_line_cm-1": 471, "strongest_line_percent_of_area": 34, "strongest_line_efficiency_1e-9_per_cm_per_sr": 21, "total_efficiency_1e-9_per_cm_per_sr": 60, "lines": [{"frequency_cm-1": 80, "symmetry": "E″", "area_percent_of_strongest": 6, "kinetic_energy_and_motion": "Ba 96%"}, {"frequency_cm-1": 121, "symmetry": "E′", "area_percent_of_strongest": 7, "kinetic_energy_and_motion": "O 47%, Al 24%, F 18%; shifts BO₃ groups"}, {"frequency_cm-1": 122, "symmetry": "E′", "area_percent_of_strongest": 6, "kinetic_energy_and_motion": "Ba 46%, O 21%, F 18%"}, {"frequency_cm-1": 129, "symmetry": "E″", "area_percent_of_strongest": 81, "kinetic_energy_and_motion": "F 65%, O 33%"}, {"frequency_cm-1": 155, "symmetry": "E″", "area_percent_of_strongest": "<1", "kinetic_energy_and_motion": "F 61%, O 39%"}, {"frequency_cm-1": 248, "symmetry": "E′", "area_percent_of_strongest": 1, "kinetic_energy_and_motion": "F 66%, O 24%"}, {"frequency_cm-1": 272, "symmetry": "E′", "area_percent_of_strongest": 35, "kinetic_energy_and_motion": "F 79%, O 16%"}, {"frequency_cm-1": 346, "symmetry": "E″", "area_percent_of_strongest": 31, "kinetic_energy_and_motion": "O 69%, F 31%; turns BO₃ groups"}, {"frequency_cm-1": 362, "symmetry": "A1′", "area_percent_of_strongest": 1, "kinetic_energy_and_motion": "F 60%, O 40%"}, {"frequency_cm-1": 364, "symmetry": "E″", "area_percent_of_strongest": "<1", "kinetic_energy_and_motion": "O 59%, F 41%; turns BO₃ groups"}, {"frequency_cm-1": 471, "symmetry": "A1′", "area_percent_of_strongest": 100, "kinetic_energy_and_motion": "O 61%, F 39%; turns BO₃ groups"}, {"frequency_cm-1": 515, "symmetry": "E′", "area_percent_of_strongest": "<1", "kinetic_energy_and_motion": "Al 55%, O 38%"}, {"frequency_cm-1": 517, "symmetry": "E′", "area_percent_of_strongest": 3, "kinetic_energy_and_motion": "Al 55%, O 37%"}, {"frequency_cm-1": 746, "symmetry": "E′", "area_percent_of_strongest": "<1", "kinetic_energy_and_motion": "O 72%, Al 20%; bends BO₃ groups"}, {"frequency_cm-1": 747, "symmetry": "E′", "area_percent_of_strongest": "<1", "kinetic_energy_and_motion": "O 72%, Al 20%; bends BO₃ groups"}, {"frequency_cm-1": 986, "symmetry": "A1′", "area_percent_of_strongest": 16, "kinetic_energy_and_motion": "O 100%; stretches B–O symmetrically"}, {"frequency_cm-1": 1288, "symmetry": "E′", "area_percent_of_strongest": 2, "kinetic_energy_and_motion": "B 73%, O 27%; stretches B–O antisymmetrically"}, {"frequency_cm-1": 1289, "symmetry": "E′", "area_percent_of_strongest": 2, "kinetic_energy_and_motion": "B 73%, O 27%; stretches B–O antisymmetrically"}], "optical_modes_by_where_symmetry_allows_them": {"Raman": "3A1′ + 5E″", "infrared": "4A2″", "Raman and infrared": "10E′", "neither Raman nor infrared": "4A1″ + 4A2′"}, "mean_electronic_permittivity": 2.67}, "ground_state": {"method": "r²SCAN", "program": "dft", "energy_above_hull_meV_per_atom": 0, "magnetic_order": "none"}, "notes_on_the_results": {"notes": ["The line at 129 cm⁻¹ is 81% as strong as the strongest, so a small error could make them change places.", "In the vibration at 471 cm⁻¹, with the largest move of an atom taken as 0.1 Å, the first-order changes of length include +0.02 Å for B–O (1.37 Å long), +0.07 Å for Al–O (1.79 Å long), +0.09 Å for Al–F (1.84 Å long), −0.02 Å for Ba–F (2.87 Å long) and −0.05 Å for Ba–O (2.93 Å long).", "Polar modes are given at their transverse frequencies, with only the Raman area that is scattered within about 15 cm⁻¹ of those. Their longitudinal and oblique waves scatter at other frequencies, up to 1384 cm⁻¹, and are left out of the lines, the total and the shares."]}, "run_times": {"this_property": ["r²SCAN DFPT Γ-point phonons, permittivity and Born charges with their ground state (16 atoms, 75 k-points, further k-points of its own for the field's response): 27 s on 16 vCPUs (AMD EPYC).", "r²SCAN DFPT Raman tensors and χ⁽²⁾ with their ground state (16 atoms, 32 k-points, further k-points of its own for the field's response): 25 s on 16 vCPUs (AMD EPYC).", "Together these used 14 vCPU-minutes."]}}